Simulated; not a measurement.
{"material": "amorphous Ti₀.₆Sc₀.₄O₁.₈ on monolayer WS₂", "family": "amorphous insulators on monolayer channels", "design": {"channel": "WS2", "host": "Ti", "guest": "Sc", "share": 0.4, "nitrogen": 0}, "what": "one periodic stack of amorphous Ti₀.₆Sc₀.₄O₁.₈ and monolayer WS₂, with two interfaces", "formula": "Sc16Ti24W12H8O76S24", "method": "A stack is periodic, with one perfect trigonal prismatic sheet of 12 formula units between the two faces of a film of the insulator. The film was melted and quenched alone by the learned potential PET-MAD, with every mass set to 25 u, and four hydrogens on each face, which extra anions balance (two H₂O in an oxide). Restraints kept it within 21 Å, the anions apart, and each hydrogen on an anion near its face. That potential, with D3's dispersion, laid the sheet on the film and set the stack's height. Then r²SCAN+rVV10 relaxed its atoms for up to about eight steps at Γ, and r²SCAN at one other k-point lined up the sheet and the film's middle by the potentials at their atoms. The insulator's edges are medians over 6 cells of the glass alone, which PET-MAD quenched and r²SCAN relaxed. They are from PBE0 with 1/ε∞ of exact exchange, in one snapshot of PET-MAD's zero-point and 300 K vibrations. The sheet is cut from the 2H crystal, as r²SCAN+rVV10 relaxes that. Its edges are the free sheet's in HSE06, each moved as spin–orbit coupling moves r²SCAN's. The code is our DFT code, but for the crystal, the spin–orbit shifts and the glass's ε∞, which are VASP's.", "check_against_measurements": {"summary": "This method failed its check, against 20 barriers for holes by photoemission on MoS₂ and WS₂ of one or more layers. A change of insulator was 1.31 eV off (root mean square), where 0.5 was allowed and predicting no change gives 1.28. The values were 1.0 eV off, and the worst, one each of TiO₂ and ZnO, 2.5 eV. Three changes of channel on silica were 0.95 eV off, against 0.57. Six conduction edges by internal photoemission were from 0.4 eV too low to 1.4 eV too high. These figures are from before hydrogen was tethered to the anions in the melt. The channel's gap, which the barrier for electrons subtracts, is unchecked, as are the density, the permittivity and the bonds.", "properties": {}}, "caveats": ["The barriers rest on the dipoles of the film's faces, which the potential and the assumed amount of hydrogen set, and the standard errors leave that out. The potential feels no long-range field, and nothing keeps a film unpolarised. So a stack's barriers are for the film's middle, between faces whose own can differ by 2 eV. An insulator that is grown on a sheet may meet it quite differently, and its screening of the sheet's gap isn't included.", "A stack has a gap if r²SCAN gives it over 0.3 eV at its one k-point. The others are averaged in, and the mean is unsound if they are the majority.", "By our own rule, a cell is partly crystallised if its cations' strongest Bragg peak is over half a perfect crystal's. Glassy ones have 0.15 to 0.4 of it, and some lie between.", "The hybrid's gaps of these glasses can miss those of real films by about 2 eV either way. Silica's is 9.9 eV against a measured 8.9 (Afanas'ev and Stesmans, 2000).", "The quick quench leaves defects in some films, such as molecules of water, or silicon with under four anions."], "this_stack": {"electron_barrier_ev": 0.4, "hole_barrier_ev": 2.458, "r2scan_gap_at_one_k_point_ev": 1.945}, "mean_of_all_stacks": {"electron_barrier_ev": 0.622, "hole_barrier_ev": 2.236, "percent_with_a_gap": 100.0}, "partly_crystallised": false, "strongest_bragg_peak_of_the_cations": 0.281, "closest_pair_across_without_hydrogen": {"atoms": "S–O", "angstrom": 3.03}, "hydrogens_on_no_anion": 0, "oxygens_with_two_or_more_hydrogens": 2, "quench_ps": 15.0, "structure_from_learned_potential": {"lattice_angstrom": [[10.97, 0.0, 0.0], [-5.485, 9.5, 0.0], [0.0, 0.0, 23.247]], "sites_fractional": [["W", 0.1891, 0.6869, 0.0569], ["S", 0.8557, 0.3531, 0.9899], ["S", 0.8551, 0.3542, 0.124], ["W", 0.3552, 0.0199, 0.0579], ["S", 0.0221, 0.6874, 0.9903], ["S", 0.0216, 0.6849, 0.1233], ["W", 0.1883, 0.1867, 0.0584], ["S", 0.8555, 0.8535, 0.9903], ["S", 0.8549, 0.8544, 0.1241], ["W", 0.3549, 0.5198, 0.0582], ["S", 0.022, 0.1865, 0.9908], ["S", 0.0213, 0.1873, 0.1252], ["W", 0.5218, 0.8536, 0.0578], ["S", 0.1885, 0.5192, 0.9904], ["S", 0.1875, 0.5211, 0.1244], ["W", 0.5218, 0.354, 0.0578], ["S", 0.1887, 0.0205, 0.991], ["S", 0.188, 0.0193, 0.1252], ["W", 0.6883, 0.6869, 0.0574], ["S", 0.3547, 0.353, 0.9912], ["S", 0.3554, 0.3535, 0.1258], ["W", 0.8546, 0.0205, 0.0575], ["S", 0.5211, 0.6863, 0.9907], ["S", 0.5223, 0.6871, 0.125], ["W", 0.6891, 0.1866, 0.0571], ["S", 0.3555, 0.8542, 0.9904], ["S", 0.3544, 0.8534, 0.1252], ["W", 0.8547, 0.5196, 0.0566], ["S", 0.5214, 0.1869, 0.9905], ["S", 0.5234, 0.188, 0.1241], ["W", 0.0218, 0.8534, 0.0576], ["S", 0.6875, 0.5199, 0.9901], ["S", 0.6893, 0.5205, 0.1238], ["W", 0.0217, 0.3531, 0.0575], ["S", 0.6881, 0.0198, 0.9901], ["S", 0.6883, 0.0207, 0.1249], ["Ti", 0.4721, 0.2705, 0.2959], ["O", 0.175, 0.9004, 0.6991], ["O", 0.7335, 0.9963, 0.4994], ["Sc", 0.3378, 0.6609, 0.6308], ["Ti", 0.5735, 0.8682, 0.463], ["Ti", 0.5129, 0.9882, 0.6644], ["Sc", 0.3613, 0.7324, 0.362], ["O", 0.5918, 0.4086, 0.2497], ["Ti", 0.9804, 0.8275, 0.7272], ["Ti", 0.4221, 0.5622, 0.4965], ["O", 0.0098, 0.7614, 0.7957], ["Ti", 0.9221, 0.0765, 0.4692], ["O", 0.3944, 0.1171, 0.2447], ["O", 0.5264, 0.4026, 0.6693], ["O", 0.5557, 0.7461, 0.5272], ["O", 0.587, 0.1044, 0.5957], ["Ti", 0.8522, 0.0688, 0.7101], ["O", 0.5419, 0.1693, 0.3475], ["Ti", 0.2368, 0.4236, 0.3095], ["O", 0.9486, 0.9916, 0.5392], ["O", 0.8733, 0.7014, 0.2281], ["O", 0.2708, 0.5759, 0.548], ["O", 0.1677, 0.6746, 0.8744], ["O", 0.729, 0.9114, 0.75], ["Ti", 0.6811, 0.5502, 0.5181], ["O", 0.5539, 0.1726, 0.4712], ["O", 0.498, 0.6028, 0.7519], ["Ti", 0.1242, 0.3855, 0.532], ["O", 0.0045, 0.4979, 0.7748], ["Ti", 0.458, 0.0781, 0.5346], ["O", 0.7351, 0.9545, 0.2954], ["O", 0.9591, 0.7054, 0.6629], ["Ti", 0.2951, 0.935, 0.2705], ["O", 0.4087, 0.5835, 0.3288], ["O", 0.9585, 0.143, 0.7856], ["O", 0.1715, 0.2661, 0.5676], ["Ti", 0.7629, 0.5377, 0.2896], ["O", 0.4919, 0.4859, 0.5564], ["O", 0.3859, 0.6767, 0.4426], ["O", 0.4058, 0.213, 0.5605], ["O", 0.1552, 0.5406, 0.3509], ["O", 0.1529, 0.4466, 0.2503], ["O", 0.6868, 0.7165, 0.6364], ["O", 0.2651, 0.3942, 0.4742], ["O", 0.2549, 0.1863, 0.662], ["Sc", 0.1595, 0.1285, 0.3654], ["Sc", 0.5722, 0.5895, 0.3714], ["Ti", 0.0105, 0.6174, 0.8303], ["O", 0.8534, 0.4505, 0.2561], ["O", 0.1496, 0.6093, 0.6612], ["Ti", 0.3984, 0.3463, 0.6138], ["Ti", 0.6443, 0.7457, 0.7114], ["Sc", 0.744, 0.86, 0.5707], ["O", 0.074, 0.5188, 0.4679], ["O", 0.1088, 0.2902, 0.3631], ["O", 0.4381, 0.9036, 0.5009], ["O", 0.1823, 0.2389, 0.875], ["Sc", 0.386, 0.0277, 0.4114], ["Ti", 0.0304, 0.3904, 0.405], ["O", 0.3133, 0.2924, 0.3043], ["O", 0.4373, 0.0636, 0.7115], ["Sc", 0.045, 0.8813, 0.5113], ["O", 0.3465, 0.2004, 0.4091], ["Sc", 0.0546, 0.0821, 0.6167], ["O", 0.5492, 0.5293, 0.4542], ["O", 0.8554, 0.3272, 0.3837], ["O", 0.3362, 0.862, 0.616], ["O", 0.9929, 0.9233, 0.3399], ["O", 0.4204, 0.8793, 0.29], ["O", 0.6933, 0.1859, 0.2439], ["O", 0.9611, 0.9757, 0.6922], ["O", 0.7795, 0.6913, 0.7326], ["O", 0.0941, 0.0747, 0.4516], ["O", 0.1408, 0.0409, 0.7757], ["Ti", 0.7996, 0.8839, 0.3471], ["O", 0.3367, 0.4727, 0.6517], ["Sc", 0.0546, 0.5589, 0.2762], ["O", 0.0842, 0.7133, 0.5452], ["O", 0.653, 0.7882, 0.4034], ["O", 0.8058, 0.7311, 0.5244], ["Sc", 0.6789, 0.3235, 0.4103], ["Ti", 0.2907, 0.0978, 0.7223], ["O", 0.3587, 0.2707, 0.7677], ["Ti", 0.144, 0.8048, 0.6285], ["Sc", 0.6157, 0.0368, 0.3148], ["O", 0.7694, 0.4764, 0.4707], ["O", 0.1435, 0.7679, 0.2504], ["Ti", 0.0069, 0.4537, 0.7009], ["Sc", 0.2395, 0.7268, 0.4873], ["O", 0.9922, 0.2643, 0.472], ["Ti", 0.1651, 0.2158, 0.7983], ["O", 0.5122, 0.814, 0.6726], ["O", 0.1194, 0.9418, 0.5943], ["O", 0.6336, 0.4366, 0.3536], ["O", 0.7545, 0.4931, 0.578], ["Sc", 0.9258, 0.5148, 0.5294], ["Ti", 0.0581, 0.7978, 0.3692], ["Sc", 0.2846, 0.2096, 0.4877], ["O", 0.8691, 0.0413, 0.3965], ["O", 0.2086, 0.382, 0.761], ["O", 0.6954, 0.0985, 0.6947], ["Ti", 0.3761, 0.4318, 0.7263], ["O", 0.5252, 0.9376, 0.3929], ["O", 0.972, 0.2738, 0.6848], ["O", 0.2342, 0.7975, 0.4035], ["O", 0.2736, 0.9993, 0.4927], ["O", 0.8364, 0.4132, 0.6721], ["O", 0.2407, 0.9808, 0.3391], ["O", 0.8409, 0.0532, 0.623], ["O", 0.9899, 0.7736, 0.4373], ["Sc", 0.8006, 0.2287, 0.6255], ["O", 0.9608, 0.3694, 0.5682], ["Sc", 0.7518, 0.5543, 0.661], ["O", 0.9478, 0.6286, 0.3345], ["O", 0.8564, 0.5269, 0.8765], ["O", 0.7329, 0.692, 0.3166], ["H", 0.9767, 0.7406, 0.2311], ["H", 0.6256, 0.1775, 0.215], ["H", 0.8556, 0.7768, 0.2377], ["H", 0.7617, 0.2918, 0.2473], ["H", 0.1993, 0.326, 0.8922], ["H", 0.9029, 0.0658, 0.8115], ["H", 0.2621, 0.7423, 0.8635], ["H", 0.7652, 0.5143, 0.868]]}, "structure_after_r2scan": {"lattice_angstrom": [[10.97, 0.0, 0.0], [-5.485, 9.5, 0.0], [0.0, 0.0, 23.247]], "sites_fractional": [["W", 0.1952, 0.6945, 0.0553], ["S", 0.8621, 0.3605, 0.9881], ["S", 0.8612, 0.361, 0.1231], ["W", 0.3612, 0.0277, 0.0561], ["S", 0.028, 0.6948, 0.9883], ["S", 0.0281, 0.6925, 0.1222], ["W", 0.1945, 0.1942, 0.0567], ["S", 0.8615, 0.8612, 0.9884], ["S", 0.8613, 0.8619, 0.1231], ["W", 0.3615, 0.5278, 0.0566], ["S", 0.0279, 0.1944, 0.9892], ["S", 0.0276, 0.1945, 0.1241], ["W", 0.5281, 0.861, 0.056], ["S", 0.1952, 0.5268, 0.9885], ["S", 0.1947, 0.529, 0.1233], ["W", 0.5281, 0.3614, 0.056], ["S", 0.1947, 0.0281, 0.9887], ["S", 0.1942, 0.0267, 0.1239], ["W", 0.6946, 0.6943, 0.0559], ["S", 0.361, 0.3612, 0.9892], ["S", 0.3618, 0.361, 0.1243], ["W", 0.8612, 0.0279, 0.056], ["S", 0.5274, 0.6939, 0.9887], ["S", 0.5286, 0.6947, 0.1239], ["W", 0.6952, 0.1941, 0.0555], ["S", 0.3619, 0.8618, 0.9883], ["S", 0.361, 0.861, 0.1237], ["W", 0.8609, 0.5271, 0.0552], ["S", 0.5279, 0.1944, 0.9884], ["S", 0.5291, 0.1949, 0.1229], ["W", 0.0281, 0.8609, 0.056], ["S", 0.6938, 0.5276, 0.9882], ["S", 0.6949, 0.5273, 0.1229], ["W", 0.0282, 0.3611, 0.0563], ["S", 0.6946, 0.0271, 0.9882], ["S", 0.6945, 0.0274, 0.1234], ["Ti", 0.4687, 0.2684, 0.2976], ["O", 0.1739, 0.8977, 0.6987], ["O", 0.7321, 0.994, 0.4992], ["Sc", 0.3359, 0.659, 0.6318], ["Ti", 0.5714, 0.8665, 0.4628], ["Ti", 0.5112, 0.9841, 0.6642], ["Sc", 0.3567, 0.7281, 0.3626], ["O", 0.5872, 0.406, 0.2507], ["Ti", 0.9827, 0.8282, 0.728], ["Ti", 0.4202, 0.5613, 0.4981], ["O", 0.0113, 0.7573, 0.7951], ["Ti", 0.921, 0.0748, 0.4693], ["O", 0.3924, 0.1138, 0.2464], ["O", 0.5247, 0.4012, 0.6701], ["O", 0.5515, 0.7469, 0.5287], ["O", 0.5847, 0.1009, 0.5956], ["Ti", 0.8502, 0.0663, 0.7102], ["O", 0.541, 0.167, 0.3489], ["Ti", 0.2339, 0.4204, 0.3099], ["O", 0.9471, 0.9896, 0.5397], ["O", 0.8715, 0.6988, 0.2283], ["O", 0.269, 0.5744, 0.5493], ["O", 0.17, 0.6726, 0.8733], ["O", 0.7269, 0.9091, 0.7501], ["Ti", 0.6785, 0.5481, 0.5186], ["O", 0.5537, 0.1734, 0.4713], ["O", 0.4984, 0.5981, 0.753], ["Ti", 0.1218, 0.3838, 0.533], ["O", 0.0044, 0.4947, 0.7745], ["Ti", 0.4574, 0.0798, 0.5346], ["O", 0.7298, 0.9509, 0.2967], ["O", 0.9577, 0.7037, 0.6628], ["Ti", 0.2906, 0.9326, 0.2719], ["O", 0.4049, 0.5798, 0.3306], ["O", 0.957, 0.1398, 0.7857], ["O", 0.1704, 0.2665, 0.5694], ["Ti", 0.7585, 0.5351, 0.289], ["O", 0.491, 0.4873, 0.5578], ["O", 0.3854, 0.6758, 0.4436], ["O", 0.4075, 0.2165, 0.5599], ["O", 0.1526, 0.5391, 0.3519], ["O", 0.1477, 0.4444, 0.2516], ["O", 0.6859, 0.7153, 0.6369], ["O", 0.2622, 0.3939, 0.4752], ["O", 0.2545, 0.1837, 0.662], ["Sc", 0.1564, 0.1249, 0.3657], ["Sc", 0.5696, 0.5861, 0.372], ["Ti", 0.0112, 0.6141, 0.8305], ["O", 0.8491, 0.4474, 0.2571], ["O", 0.1455, 0.6063, 0.6603], ["Ti", 0.3961, 0.3458, 0.6147], ["Ti", 0.6443, 0.7429, 0.7123], ["Sc", 0.7409, 0.8581, 0.5713], ["O", 0.0737, 0.517, 0.469], ["O", 0.1092, 0.2894, 0.3646], ["O", 0.4354, 0.9056, 0.4987], ["O", 0.1833, 0.2264, 0.8748], ["Sc", 0.3852, 0.023, 0.4128], ["Ti", 0.0307, 0.3898, 0.4058], ["O", 0.3085, 0.2887, 0.3041], ["O", 0.4361, 0.0602, 0.7111], ["Sc", 0.0454, 0.8827, 0.5116], ["O", 0.3462, 0.2, 0.4083], ["Sc", 0.053, 0.0805, 0.6165], ["O", 0.545, 0.526, 0.4553], ["O", 0.8562, 0.3271, 0.3841], ["O", 0.3345, 0.8568, 0.6159], ["O", 0.9906, 0.9201, 0.3397], ["O", 0.414, 0.8751, 0.2917], ["O", 0.689, 0.1828, 0.2439], ["O", 0.9584, 0.9735, 0.6916], ["O", 0.7799, 0.6901, 0.7329], ["O", 0.0946, 0.0756, 0.4521], ["O", 0.1367, 0.0349, 0.7737], ["Ti", 0.7969, 0.8804, 0.3472], ["O", 0.3356, 0.4712, 0.6532], ["Sc", 0.0498, 0.5556, 0.2774], ["O", 0.0827, 0.7128, 0.545], ["O", 0.6516, 0.7857, 0.4042], ["O", 0.8013, 0.7294, 0.5246], ["Sc", 0.6783, 0.3226, 0.4101], ["Ti", 0.2908, 0.0959, 0.7224], ["O", 0.358, 0.2655, 0.7679], ["Ti", 0.1411, 0.8011, 0.6286], ["Sc", 0.6103, 0.0336, 0.3144], ["O", 0.7672, 0.475, 0.4711], ["O", 0.1368, 0.7652, 0.2529], ["Ti", 0.0031, 0.4515, 0.7005], ["Sc", 0.2385, 0.7238, 0.4886], ["O", 0.9903, 0.2619, 0.4731], ["Ti", 0.1629, 0.2102, 0.7983], ["O", 0.5111, 0.8112, 0.6732], ["O", 0.1193, 0.941, 0.5945], ["O", 0.6302, 0.4342, 0.354], ["O", 0.7546, 0.4937, 0.5786], ["Sc", 0.9233, 0.514, 0.5294], ["Ti", 0.055, 0.7943, 0.3698], ["Sc", 0.2868, 0.2123, 0.4866], ["O", 0.8701, 0.039, 0.3966], ["O", 0.207, 0.3759, 0.7615], ["O", 0.6932, 0.0957, 0.6945], ["Ti", 0.3756, 0.428, 0.7273], ["O", 0.5234, 0.9351, 0.3929], ["O", 0.9693, 0.2718, 0.685], ["O", 0.2317, 0.7938, 0.4054], ["O", 0.2735, 0.0027, 0.4932], ["O", 0.832, 0.4094, 0.6722], ["O", 0.2383, 0.9767, 0.3412], ["O", 0.8389, 0.052, 0.623], ["O", 0.9867, 0.7735, 0.4378], ["Sc", 0.7981, 0.2255, 0.6253], ["O", 0.9582, 0.3684, 0.5687], ["Sc", 0.7511, 0.5517, 0.6622], ["O", 0.9421, 0.6242, 0.336], ["O", 0.8548, 0.5232, 0.8752], ["O", 0.7292, 0.6896, 0.3169], ["H", 0.9752, 0.7384, 0.2318], ["H", 0.6201, 0.176, 0.2159], ["H", 0.853, 0.7745, 0.2365], ["H", 0.7582, 0.2882, 0.2475], ["H", 0.213, 0.3132, 0.8955], ["H", 0.9, 0.0695, 0.8139], ["H", 0.2625, 0.7503, 0.8655], ["H", 0.7641, 0.5124, 0.8667]]}, "definitions": "The barrier for holes is the channel's valence edge less the insulator's, and that for electrons is the insulator's conduction edge less the channel's. By our own rule, the glass's valence edge passes over one filled level for every 20 anions, which in oxides usually puts it 0.2 to 0.7 eV under the highest, and with nitrogen can put it further. Its conduction edge passes over up to as many empty levels that are spread over fewer than ten atoms.", "run_times": ["r²SCAN and HSE06 on the channel in our DFT code, 2 runs (3 to 12 atoms): 22 to 28 s each on 16 vCPUs (AMD EPYC, Intel Xeon).", "melt, quench and vibrations of the glass with PET-MAD, 6 runs (112 atoms): 1,436 to 2,249 s each on 4 vCPUs (AMD EPYC, Intel Xeon).", "r²SCAN relaxation of the glass in our DFT code, 6 runs (112 atoms): 162 to 376 s each on 16 vCPUs (AMD EPYC, Intel Xeon).", "levels of the glass in our DFT code, once with HSE06 and twice with dielectric-dependent PBE0, 6 runs (112 atoms): 349 to 673 s each on 16 vCPUs (AMD EPYC, Intel Xeon).", "melt and quench of the film with PET-MAD, 16 runs (124 atoms): 1,989 to 2,573 s each on 4 vCPUs (AMD EPYC).", "relaxation of the sheet on the film with PET-MAD and D3, 16 runs (160 atoms): 402 to 742 s each on 4 vCPUs (AMD EPYC).", "r²SCAN+rVV10 relaxation of the stack in our DFT code, 16 runs (160 atoms): 51 to 169 s each on 16 vCPUs (AMD EPYC, Intel Xeon)."]}